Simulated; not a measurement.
{"property": "binding energies and charge levels of a defect pair", "host": "silicon", "formula": "Si", "space_group": "Fd-3m", "defect": "Ga on a site of Si next to N on a site of Si", "symbol": "Ga_Si–N_Si", "method": "The defects' values and the gaps are calculated by DFT, and not measured. The main ones are the hybrid HSE06's, with r²SCAN's beside them where those were obtained. The program is the DFT code, a plane-wave PAW code, at 420 eV, with one mean-value k-point in each supercell. In every functional the cell is held at r²SCAN's lattice, and the host's sites and the distances between them are r²SCAN's. At each charge r²SCAN relaxed many starts in the small cell (sites, bonds made or broken, spins and random moves), and the best of those in the main cell. HSE06 then relaxed the best few at the charges that might be stable, with further starts where a carrier might settle on one atom. In the main cell the lowest states' energies add r²SCAN's change from that k-point to a 2×2×2 mesh. Charged cells have Kumagai and Oba's correction (Phys. Rev. B 89, 195205), by our own code, with the static permittivity. Band edges are the perfect crystal's in the same functional, a hybrid's from a coarse mesh plus r²SCAN's change to a fine one, and they aren't shifted to the measured gap. As a check of the size, r²SCAN's lowest structures were relaxed again in the large cell. There is no spin–orbit coupling, dispersion term or vibrational energy. Each run's spin is collinear and fixed. Open shells with no net spin were tried only on dangling bonds in a covalent crystal, or where some moments had turned over by themselves. Holes on separate anions were mostly tried only with parallel spins, so their net spin is undecided.", "known_error": "Against 60 measured levels of pairs, most of them in Si and none a deep one in an oxide, this method's HSE06 missed by 0.09 eV on average and by at most 0.42, so close levels or spins may be in the wrong order, and 14 of the 60 came out metastable or at or beyond a band's edge. Against 18 measured binding energies HSE06 missed by 0.21 eV on average and by at most 0.74, nearly always binding too strongly. Other functionals' values weren't checked against measurements. Levels in wide-gap oxides and nitrides are probably less sure, since they move with the share of exact exchange. The large cell moved about 95% of r²SCAN's levels and bindings by 0.09 eV or less, though it tends to move a layered host's further. Searching 61 defects again, with three times the random moves, found a lower state in HSE06 for 5 of them, by 0.2 to 0.5 eV, and at 7 of 183 stable charges.", "definitions": "The two parts are nearest neighbours of their kinds of site, and an interstitial lies beside its partner or on an atom beside it. A binding energy is the separate parts' energy less the pair's, so it's positive where they attract. At a fixed charge the parts share it in the cheapest way that their counted states allow, which may leave a hole (h⁺) or an electron (e⁻) to the crystal. At a given Fermi level each has its own stable charge, and electrons come and go at that level. A neutral defect is the lowest of its neutral state and its charged ones with their carriers given to the crystal, at the band's edge or self-trapped. Each charge has the lowest sites, shape and spin that were found for it, so a level may join states on unlike sites. Levels are thermodynamic. Stable charges, structures and unlabelled values are HSE06's. A level at or just beyond an edge is of a localised state, and may lie inside the real gap, above all where HSE06's is too narrow. Another functional's values are for the same charges, from its own valence band, and may lie outside its own gap. They're left out where no such state was obtained in it, or its lowest isn't counted. A state isn't counted if a carrier has over 30% of its weight spread on the far half of the atoms, so shallow, hydrogen-like levels are missing, and such a donor or acceptor shows as charged across the gap. Nor is one in which the host breaks down at an extreme charge, by joining its anions with more holes than the parts bring or by further atoms leaving their sites, though most that have a milder charge's shape do count, as do most pairs with v_O at +2. Such states weren't searched in full. A state's energy is its cell's less the perfect cell's, with its electrons exchanged at the valence band's top and no reservoir for its atoms. Its nearest atoms are in Å from its middle. An atom's moment is the spin in its share of the cell, which can be a neighbour's dangling bond's. A small v is a vacancy.", "notes_with_values_in_HSE06_unless_they_name_another_method": [], "band_gap_eV": {"HSE06": 1.14, "r2SCAN": 0.77}, "binding_energies": {"at_fixed_charge": [{"reaction": "Ga_Si(-1) + N_Si(+1) → Ga_Si–N_Si(0)", "binding_eV": {"HSE06": 1.28, "r2SCAN": 1.23, "r2SCAN_in_the_large_cell": 1.22}}], "by_fermi_level_in_HSE06": [{"fermi_level": "the valence band's top", "reaction": "Ga_Si(-1) + N_Si(+1) → Ga_Si–N_Si(0)", "binding_eV": {"HSE06": 1.28}}, {"fermi_level": "mid-gap", "reaction": "Ga_Si(-1) + N_Si(0) → Ga_Si–N_Si(0) + e⁻", "binding_eV": {"HSE06": 1.18}}, {"fermi_level": "the conduction band's bottom", "reaction": "Ga_Si(-1) + N_Si(-1) → Ga_Si–N_Si(0) + 2 e⁻", "binding_eV": {"HSE06": 0.39}}], "between_neutral_defects_in_HSE06": {"binding_eV": {"HSE06": 1.75}, "with_their_carriers_in_the_crystal": ["Ga_Si(-1)"]}, "further_apart_in_r2SCAN": {"charge": 0, "about": "Some pairings beyond nearest neighbours, on the nearest pair's kinds of site, each relaxed once at its spin, with no search. A negative energy means that it's bound more strongly.", "pairings": [{"sites_apart_Å": 3.85, "energy_above_the_nearest_pair_eV": {"r2SCAN": 0.84}}, {"sites_apart_Å": 4.52, "energy_above_the_nearest_pair_eV": {"r2SCAN": 1.02}}, {"sites_apart_Å": 5.45, "energy_above_the_nearest_pair_eV": {"r2SCAN": 1.02}}]}}, "stable_charges_in_HSE06": [0], "charge_transition_levels": [], "parts_alone": {"Ga_Si": {"stable_charges_in_HSE06": [-1], "charge_transition_levels": []}, "N_Si": {"stable_charges_in_HSE06": [1, 0, -1], "charge_transition_levels": [{"transition": "(+1/0)", "above_valence_band_eV": {"HSE06": 0.47, "r2SCAN": 0.17, "r2SCAN_in_the_large_cell": 0.17}, "below_conduction_band_in_HSE06_eV": 0.68}, {"transition": "(0/-1)", "above_valence_band_eV": {"HSE06": 0.93, "r2SCAN": 0.68, "r2SCAN_in_the_large_cell": 0.67}, "below_conduction_band_in_HSE06_eV": 0.22}]}}, "states": [{"method": "HSE06, with r²SCAN's change to the finer mesh in its energy", "charge": 0, "stable_for_fermi_levels_eV": [0.0, 1.14], "net_spin_μB": 0, "structure": "One Ga lies on a 4-fold site of Si, with 3 Si at 2.38 Å and 1 N at 2.92 Å. One N lies 0.39 Å from a 4-fold site of Si, with 3 Si at 1.87 Å. Those two atoms are 2.92 Å apart.", "energy_eV": {"HSE06": -2893.555}, "of_which_Kumagai_Oba_correction_eV": 0, "nearest_atoms": ["Ga -0.84 0.84 0.84", "N 0.84 -0.84 -0.84", "Si 1.81 -1.81 0.43", "Si -0.43 -1.81 -1.81", "Si 1.81 0.44 -1.81", "Si 0.68 2.13 2.13", "Si -2.13 2.13 -0.68", "Si -2.13 -0.69 2.13"]}, {"method": "HSE06, with r²SCAN's change to the finer mesh in its energy", "charge": -1, "stable_for_fermi_levels_eV": null, "net_spin_μB": 1, "structure": "One Ga lies on a 4-fold site of Si, with 1 N at 2.34 Å and 3 Si at 2.42 Å. One N lies on a 4-fold site of Si, with 3 Si at 1.93 Å and 1 Ga at 2.34 Å. Those two atoms are 2.34 Å apart. No atom near it has a moment of 0.1 μB.", "energy_eV": {"HSE06": -2892.305}, "of_which_Kumagai_Oba_correction_eV": 0.11}, {"method": "HSE06, with r²SCAN's change to the finer mesh in its energy", "charge": -2, "stable_for_fermi_levels_eV": null, "net_spin_μB": 0, "structure": "One N lies 0.75 Å from a 4-fold site of Si, with 2 Si at 1.76 Å and 1 Ga at 2.05 Å. One Ga lies 0.38 Å from a 4-fold site of Si, with 1 N at 2.05 Å and 3 Si at 2.42 to 2.46 Å. Those two atoms are 2.05 Å apart.", "energy_eV": {"HSE06": -2890.927}, "of_which_Kumagai_Oba_correction_eV": 0.431}], "search": {"charges_tried": [-4, -3, -2, -1, 0, 1, 2], "r2SCAN_relaxations_in_the_small_cell": 380, "r2SCAN_relaxations_in_the_main_cell": 20, "HSE06_relaxations": 7}, "host_crystal": {"lattice": "relaxed in r²SCAN", "primitive_cell_Å": ["0.0000 2.7221 -2.7221", "-2.7221 -2.7221 0.0000", "0.0000 2.7221 2.7221"], "atoms_Å": ["Si -2.0415 0.6805 -2.0416", "Si -0.6805 2.0416 2.0416"], "static_permittivity_in_r2SCAN_xx_yy_zz": [11.7, 11.7, 11.7], "supercells": {"small": {"atoms": 64, "nearest_image_Å": 10.9}, "main": {"atoms": 216, "nearest_image_Å": 16.3, "matrix": [[-3, -6, -3], [-3, 0, 3], [-3, 0, -3]], "k_point": [0.23, -0.23, -0.25]}, "large": {"atoms": 512, "nearest_image_Å": 21.8}}}, "run_times": ["search of many r²SCAN relaxations, four at a time, in the small cell, 11 runs (64 atoms): 311 to 1,572 s each on 16 vCPUs (AMD EPYC).", "r²SCAN relaxation, in the main cell, 24 runs: 70 to 662 s each on 8 vCPUs (AMD EPYC, Intel Xeon).", "HSE06 band edges, in the primitive cell (2 atoms): 7 s on 32 vCPUs (AMD EPYC).", "r²SCAN band edges, in the primitive cell, 2 runs (2 atoms): 6 to 14 s each on 32 vCPUs (AMD EPYC).", "HSE06 relaxation, in the main cell, 8 runs: 7 to 17 s each on one H100.", "r²SCAN single point, in the main cell on 2×2×2 k-points, 14 runs: 87 to 319 s each on 16 vCPUs (AMD EPYC, Intel Xeon).", "r²SCAN single point, in the main cell, 5 runs: 41 to 136 s each on 8 vCPUs (AMD EPYC).", "r²SCAN relaxation, in the large cell: 113 s on 32 vCPUs (AMD EPYC).", "r²SCAN relaxation, in the large cell, 2 runs: 13 to 18 s each on one H100."]}